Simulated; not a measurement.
{"formula": "FeCrTeO6", "space_group": "P4_2nm", "property": "phonon spectrum", "method": {"name": "harmonic phonons by finite displacements in r²SCAN+U", "program": "The DFT code for the forces and phonopy 4.13 for the interpolation, with our own scripts for the force constants and sums", "known_error": "In our tests of r²SCAN on magnetic insulators, mostly with a U, the highest optical frequency at Γ, without any longitudinal shift, was typically 1% from the measured one and at worst 35% (17 crystals), and the entropy, which lacks the spins' part, up to 22% too low (4)."}, "notes": ["The force constants are from frozen waves at 6 distinct wavevectors, on a superlattice that is at least 9 Å across.", "The LO–TO splitting is from Born charges and ε∞ found by perturbation theory with PBEsol+U, on the crystal as relaxed in PBEsol+U, with a U of 2.8 eV on Cr and 3.5 eV on Fe, so the longitudinal modes and the highest frequency are less sure than the rest.", "On a superlattice under 10 Å across the displacements may be off by 5% or more, since it has few of the long waves on which they rest.", "The sums over the modes are given whether or not the crystal survives to each temperature, and leave out anharmonicity, thermal expansion and the spins' part.", "The forces are those of its calculated ferrimagnetic order at 0 K.", "An instability between the calculated wavevectors could be missed, as could a weak one to a uniform strain.", "The Debye temperature is that of a Debye spectrum with the same mean frequency, and can lie far from the usual one, which rests on the sound waves.", "The dispersion's lines are in the reciprocal axes of the conventional cell, and run from Γ up to the wave that doubles the primitive cell. A point with * is interpolated, which is least sure for the lowest branches, and can make a real mode imaginary. At ζ = 0 the longitudinal modes have their shift for that direction. On a superlattice under 10 Å across, a low mode with * can be off by half or more, as one was in our test of HfVGe.", "The values leave out spin–orbit coupling.", "The remaining notes are on the crystal's structure and ground state.", "In our tests on oxides, the gap in r²SCAN with a U missed measured ones by 0.5 eV on average, and was about as often too wide as too narrow.", "r²SCAN+U can choose the wrong magnetic order, or give one to a crystal that really has none."], "values": {"has_imaginary_modes": false, "highest_frequency_cm-1": 778, "optical_frequencies_at_gamma_cm-1": [123, 123, 124, 178, 178, 192, 204, 235, 235, 268, 276, 276, 277, 290, 290, 309, 309, 318, 318, 318, 323, 335, 354, 354, 367, 391, 409, 452, 452, 478, 491, 491, 527, 527, 533, 564, 574, 600, 600, 605, 605, 619, 639, 639, 646, 653, 654, 741, 748, 749, 776], "frequencies_at_zone_boundary_cm-1": {"Z": [76, 76, 81, 81, 152, 152, 159, 159, 189, 189, 225, 225, 262, 262, 281, 281, 290, 290, 302, 302, 306, 306, 326, 326, 353, 353, 373, 373, 402, 402, 451, 451, 496, 496, 523, 523, 546, 546, 593, 593, 595, 595, 610, 610, 638, 638, 651, 651, 668, 668, 748, 748, 767, 767], "M": [114, 114, 132, 132, 149, 149, 180, 180, 213, 213, 234, 234, 264, 264, 267, 267, 277, 277, 308, 308, 312, 312, 313, 313, 350, 350, 367, 367, 404, 404, 460, 460, 501, 501, 514, 514, 536, 536, 543, 543, 545, 545, 605, 605, 608, 608, 637, 637, 731, 731, 748, 748, 763, 763], "A": [121, 121, 127, 127, 164, 164, 187, 198, 233, 233, 240, 240, 248, 256, 260, 268, 268, 268, 276, 280, 290, 290, 304, 312, 374, 374, 375, 382, 408, 408, 458, 458, 505, 512, 517, 518, 518, 524, 538, 538, 549, 552, 599, 599, 615, 615, 635, 635, 727, 738, 750, 754, 757, 760], "X": [135, 135, 164, 164, 174, 174, 186, 186, 197, 197, 204, 204, 244, 244, 264, 264, 273, 273, 304, 304, 312, 312, 331, 331, 351, 351, 376, 376, 394, 394, 467, 467, 495, 495, 509, 509, 528, 528, 548, 548, 559, 559, 633, 633, 648, 648, 676, 676, 719, 719, 720, 720, 776, 776], "R": [136, 136, 169, 169, 177, 177, 182, 182, 200, 200, 214, 214, 245, 245, 269, 269, 281, 281, 297, 297, 301, 301, 303, 303, 357, 357, 377, 377, 400, 400, 463, 463, 504, 504, 517, 517, 527, 527, 548, 548, 555, 555, 633, 633, 646, 646, 668, 668, 714, 714, 747, 747, 759, 759]}, "dispersion_cm-1": {"(ζ, 0, 0)": {"ζ = 0": [0, 0, 0, 123, 123, 124, 177, 178, 192, 204, 235, 247, 268, 276, 277, 281, 289, 292, 309, 315, 318, 318, 323, 329, 335, 354, 367, 391, 391, 409, 452, 460, 478, 491, 491, 527, 533, 543, 564, 574, 600, 600, 605, 608, 619, 639, 646, 653, 654, 741, 748, 749, 754, 776], "ζ = 1/4*": [77, 101, 120, 134, 141, 161, 167, 186, 188, 206, 221, 226, 252, 263, 274, 277, 281, 293, 303, 307, 316, 317, 328, 333, 342, 348, 370, 386, 389, 405, 460, 465, 486, 492, 495, 525, 528, 542, 544, 561, 570, 580, 619, 632, 634, 647, 652, 663, 685, 733, 736, 742, 764, 778], "ζ = 1/2": [135, 135, 164, 164, 174, 174, 186, 186, 197, 197, 204, 204, 244, 244, 264, 264, 273, 273, 304, 304, 312, 312, 331, 331, 351, 351, 376, 376, 394, 394, 467, 467, 495, 495, 509, 509, 528, 528, 548, 548, 559, 559, 633, 633, 648, 648, 676, 676, 719, 719, 720, 720, 776, 776]}, "(ζ, ζ, 0)": {"ζ = 0": [0, 0, 0, 123, 123, 124, 177, 178, 192, 204, 235, 247, 268, 276, 277, 281, 289, 292, 309, 315, 318, 318, 323, 329, 335, 354, 367, 391, 391, 409, 452, 460, 478, 491, 491, 527, 533, 543, 564, 574, 600, 600, 605, 608, 619, 639, 646, 653, 654, 741, 748, 749, 754, 776], "ζ = 1/4*": [80, 103, 129, 158, 170, 176, 179, 188, 189, 203, 209, 230, 239, 254, 266, 283, 285, 294, 298, 304, 306, 313, 328, 334, 339, 353, 372, 378, 389, 409, 460, 465, 488, 493, 503, 519, 532, 537, 538, 551, 574, 579, 606, 609, 634, 638, 648, 676, 703, 714, 738, 750, 767, 776], "ζ = 1/2": [114, 114, 132, 132, 149, 149, 180, 180, 213, 213, 234, 234, 264, 264, 267, 267, 277, 277, 308, 308, 312, 312, 313, 313, 350, 350, 367, 367, 404, 404, 460, 460, 501, 501, 514, 514, 536, 536, 543, 543, 545, 545, 605, 605, 608, 608, 637, 637, 731, 731, 748, 748, 763, 763]}, "(0, 0, ζ)": {"ζ = 0": [0, 0, 0, 123, 123, 124, 177, 177, 192, 204, 235, 235, 268, 276, 276, 277, 289, 289, 309, 309, 318, 318, 323, 328, 335, 354, 354, 368, 391, 409, 452, 452, 491, 491, 527, 527, 533, 561, 574, 600, 600, 605, 605, 619, 639, 639, 646, 652, 654, 659, 745, 748, 753, 776], "ζ = 1/4*": [40, 40, 80, 109, 109, 134, 183, 183, 188, 195, 230, 230, 250, 279, 279, 282, 289, 289, 302, 305, 305, 323, 323, 326, 349, 354, 354, 377, 395, 408, 452, 452, 493, 493, 525, 525, 537, 556, 581, 597, 597, 607, 608, 608, 638, 638, 649, 652, 661, 663, 745, 749, 758, 774], "ζ = 1/2": [76, 76, 81, 81, 152, 152, 159, 159, 189, 189, 225, 225, 262, 262, 281, 281, 290, 290, 302, 302, 306, 306, 326, 326, 353, 353, 373, 373, 402, 402, 451, 451, 496, 496, 523, 523, 546, 546, 593, 593, 595, 595, 610, 610, 638, 638, 651, 651, 668, 668, 748, 748, 767, 767]}}, "density_of_states": {"bin_width_cm-1": 40, "percent_of_modes": [0, 1, 2, 5, 8, 7, 7, 12, 5, 6, 2, 4, 6, 9, 3, 7, 4, 2, 6, 3]}, "mean_frequency_cm-1": 412, "mean_frequency_by_element_cm-1": {"Fe": 252, "Cr": 314, "Te": 258, "O": 481}, "debye_temperature_of_the_mean_frequency_K": 791, "widest_gap_cm-1": 41, "branch_groups": [{"branches": 30, "range_cm-1": [0, 410], "kinetic_energy_percent": {"O": 46, "Fe": 19, "Te": 18, "Cr": 17}}, {"branches": 2, "range_cm-1": [451, 467], "kinetic_energy_percent": {"O": 89}}, {"branches": 22, "range_cm-1": [478, 778], "kinetic_energy_percent": {"O": 93}}], "zero_point_energy_meV_per_atom": 76.7, "vibrational_free_energy_meV_per_atom": {"50 K": 77, "100 K": 76, "200 K": 70, "298 K": 58, "600 K": -15, "1000 K": -164}, "vibrational_entropy_J_per_K_mol_atoms": {"50 K": 0.4, "100 K": 2.6, "200 K": 9.0, "298 K": 15.3, "600 K": 29.7, "1000 K": 41.7}, "isochoric_heat_capacity_J_per_K_mol_atoms": {"50 K": 1.3, "100 K": 5.6, "200 K": 13.3, "298 K": 17.8, "600 K": 22.7, "1000 K": 24.1}, "isochoric_specific_heat_at_298_K_J_per_g_K": 0.484, "mean_on_site_force_constant_N_per_m": {"Fe": 247, "Cr": 349, "Te": 690, "O": 250}, "rms_displacement_along_one_axis_at_298_K_Å": {"Fe": 0.061, "Cr": 0.053, "Te": 0.048, "O": 0.07}, "rms_displacement_along_one_axis_at_0_K_Å": {"Fe": 0.038, "Cr": 0.035, "Te": 0.027, "O": 0.052}, "rms_displacement_by_axis_at_298_K_Å": {"Fe": {"c": 0.054, "perpendicular to c": 0.064}, "Cr": {"c": 0.049, "perpendicular to c": 0.055}, "Te": {"c": 0.044, "perpendicular to c": 0.049}, "O": {"c": 0.061, "perpendicular to c": 0.074}}}, "structure": {"cell": {"a": 4.592, "c": 9.066}, "sites": [["Fe", "2a", 0, 0, 0], ["Cr", "2a", 0, 0, 0.3295], ["Te", "2a", 0, 0, 0.6645], ["O", "4c", 0.1942, 0.1942, 0.8248], ["O", "4c", 0.202, 0.202, 0.1652], ["O", "4c", 0.1902, 0.1902, 0.5011]], "relaxed_in": "r²SCAN+U (U = 2.5 eV on Fe and 1 eV on Cr)", "starting_structure": "a calculated one from the Materials Project"}, "ground_state": {"method": "r²SCAN+U", "program": "dft", "energy_above_hull_meV_per_atom": 2, "magnetic_order": "ferrimagnetic"}, "notes_on_the_results": {"notes": ["The optical frequencies at Γ are without the shift of the longitudinal modes, which takes none above the highest.", "The zone's boundary is listed only where a wave doubles the cell. The softest mode there has 42% of its kinetic energy on Te, 24% on O, 21% on Fe and 13% on Cr, and moves the atoms mostly perpendicular to c."]}, "run_times": {"this_property": ["r²SCAN+U single point (18 atoms, 128 k-points, spin-polarised): 40 s on 4 vCPUs (AMD EPYC).", "r²SCAN+U single point, 73 runs (spin-polarised): from 24 s (18 atoms, 128 k-points) to 71 s (36 atoms, 64 k-points) on 16 vCPUs (AMD EPYC), summing to 62 min.", "PBEsol+U single point, 2 runs (18 atoms, spin-polarised): 13 s (75 k-points) and 24 s (192 k-points) on 4 vCPUs (AMD EPYC).", "PBEsol+U relaxation (18 atoms, 75 k-points, spin-polarised, 6 steps): 23 s on 4 vCPUs (AMD EPYC).", "PBEsol+U single point with band energies (18 atoms, 192 k-points, bands at 60 k-points, spin-polarised): 22 s on 16 vCPUs (AMD EPYC).", "PBEsol+U single point with band energies (18 atoms, 192 k-points, bands at 3 k-points, spin-polarised): 22 s on 4 vCPUs (AMD EPYC).", "PBEsol+U DFPT permittivity and Born charges with their ground state (18 atoms, 128 k-points, further k-points of its own for the field's response, spin-polarised): 44 s on 16 vCPUs (AMD EPYC).", "phonopy, phonon spectrum and thermal properties from given force constants (18 atoms): 4 s on 4 vCPUs (AMD EPYC).", "phonopy, phonon density of states from given force constants (18 atoms): 3 s on 4 vCPUs (AMD EPYC).", "phonopy, phonon dispersion from given force constants (18 atoms): 3 s on 4 vCPUs (AMD EPYC).", "Together these used 17 vCPU-hours."]}}